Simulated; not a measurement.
{"formula": "Sr3Y2Ge3O12", "space_group": "Ia-3d", "property": "Bader charges", "method": {"name": "r²SCAN, with Bader's analysis of the density", "program": "our DFT code", "known_error": "In our tests on over 100 crystals, our DFT code's and VASP's mean charges of an element differed by 0.01 e in the median, and by about 0.3 e at most, in perchlorates, where our DFT code's match a calculation with all the electrons."}, "notes": ["A Bader charge is not an oxidation state: in a salt it's usually smaller, and in an alloy it also counts how the atoms share the space.", "Our own script averages the atoms' charges, and gives any maximum of the density on a bond between two like atoms of a non-metal or metalloid to those atoms.", "The remaining notes are on the crystal's structure and ground state.", "The gap in r²SCAN is typically 20 to 30% too narrow, by our tests."], "values": {"mean_charges_e": {"Sr": 1.63, "Y": 2.26, "Ge": 2.43, "O": -1.39}, "mean_basin_volumes_Å3": {"Sr": 16.3, "Y": 12.2, "Ge": 8.1, "O": 15.3}}, "structure": {"cell": {"a": 13.113}, "sites": [["Sr", "24c", 0.125, 0, 0.25], ["Y", "16a", 0, 0, 0], ["Ge", "24d", 0.375, 0, 0.25], ["O", "96h", 0.0395, 0.0518, 0.659]], "relaxed_in": "r²SCAN", "starting_structure": "a calculated one from the Materials Project"}, "ground_state": {"method": "r²SCAN", "program": "our DFT code", "energy_above_hull_meV_per_atom": 0, "magnetic_order": "none"}, "run_times": {"this_property": ["Our DFT code, r²SCAN single point with Bader charges (80 atoms, 32 k-points): 42 s on 16 vCPUs (AMD EPYC)."]}}